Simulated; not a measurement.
{"formula": "BaS", "space_group": "Fm-3m", "property": "an error bar on a formation energy", "method": {"name": "BEEF-vdW's ensemble, starting from the crystal as relaxed in r²SCAN+rVV10", "program": "VASP 6.6.1", "settings": {"compare": "elements"}, "run_in": "BEEF-vdW", "as_run": ["Energies in BEEF-vdW, by VASP. Each spread is one standard deviation over its ensemble of functionals, with the structures and densities held.", "The crystal was relaxed again in BEEF-vdW, and its volume grew by 3.3%."], "by_quantity": ["formation energy: BEEF-vdW, with its ensemble's spread"], "in_general": "The crystal, its elements and competing phases are relaxed in BEEF-vdW, a trained functional with an ensemble of variants (Wellendorff et al., 2012). Of our 124 nonmagnetic compounds, 65% had a measured enthalpy within one spread. BEEF-vdW's formation enthalpies were 0.18 eV per atom too shallow for insulators, 0.12 for carbides, nitrides and borides, and about right for intermetallics. The spread misses errors that all variants share, as in NiO. VASP gives the energies, their parts, forces and stresses, and ASE makes the ensemble's members from the parts. Our own scripts step the structures to their minima, take differences between phases, and work out the members' spread and shares."}, "notes": ["Energies in BEEF-vdW, by VASP. Each spread is one standard deviation over its ensemble of functionals, with the structures and densities held.", "It wasn't set against any competing phase."], "values": {"formation_energy_in_BEEF-vdW_in_eV_per_atom": -2.227, "spread_of_the_formation_energy_over_BEEF-vdW's_ensemble_in_eV_per_atom": 0.193}, "structure": {"cell": {"a": 6.392}, "sites": [["Ba", "4a", 0, 0, 0], ["S", "4b", 0.5, 0.5, 0.5]], "relaxed_in": "r²SCAN+rVV10", "starting_structure": "a measured one from the Crystallography Open Database"}, "notes_on_the_results": {"notes": ["The crystal was relaxed again in BEEF-vdW, and its volume grew by 3.3%.", "Formation energy: −2.227 eV per atom, with a spread of 0.193, from bcc Ba (space group Im-3m) and orthorhombic S₈ (space group Fddd)."], "on_the_method": {"uncertainty_of_the_calculation": {"formation energy": "0.19 eV per atom"}}}, "run_times": {"this_calculation": ["VASP, BEEF-vdW single point, 2 runs (2 atoms): 10 s (4×4×4 k-mesh, light settings) and 22 s (7×7×7 k-mesh) on 16 vCPUs (AMD EPYC).", "The learned potential PET-OMat, finite-difference Hessian to precondition DFT's relaxation (2 atoms): 7 s on 4 vCPUs (AMD EPYC).", "VASP, BEEF-vdW relaxation (2 atoms, 4×4×4 k-mesh, 3 steps): 23 s on 16 vCPUs (AMD EPYC).", "VASP, BEEF-vdW single point with its error ensemble, 2 runs: 13 s (2 atoms, 7×7×7 k-mesh) and 15 s (1 atom, 12×12×12 k-mesh) on 16 vCPUs (AMD EPYC).", "VASP, BEEF-vdW single point with its error ensemble (32 atoms, 32 k-points): 2.8 min on 32 vCPUs (AMD EPYC).", "Together these used 1.9 vCPU-hours."]}}